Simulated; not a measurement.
{"formula": "Pb2O3", "space_group": "R-3", "property": "band gap under pressure", "method": {"name": "r²SCAN, from cells of slightly less and more volume with the shape and atoms relaxed, at 0 K", "program": "dft", "known_error": "In our tests of r²SCAN on nine mostly stiff crystals without moments, the gap's dE/d ln V was on average 1.0 eV from the measured one and its dE/dP 7 meV per GPa, though a soft crystal's error per GPa can be many times that."}, "notes": ["The slopes leave out spin–orbit coupling, which can change them.", "The remaining notes are on the crystal's structure and ground state.", "The gap in r²SCAN is typically 20 to 30% too narrow, by our tests."], "caution": "The crystal's structure or ground state is in some doubt; see the notes after the results.", "values": {"gap_slope_with_pressure_meV_per_GPa": null, "gap_slope_with_log_volume_eV": 5.78, "least_direct_gap_slope_with_log_volume_eV": 5.55, "hydrostatic_bulk_modulus_GPa": null}, "structure": {"cell": {"a": 5.693, "c": 19.052}, "sites": [["Pb", "6c", 0, 0, 0.1173], ["Pb", "6c", 0, 0, 0.3356], ["O", "18f", 0.0042, 0.3578, 0.938]], "relaxed_in": "r²SCAN", "starting_structure": "a calculated one from the Open Quantum Materials Database"}, "ground_state": {"method": "r²SCAN", "program": "dft", "energy_above_hull_meV_per_atom": 30, "band_gap_eV": 2.04, "band_gap_with_spin_orbit_eV": 1.98, "magnetic_order": "none"}, "notes_on_the_results": {"notes": ["With 2% less and more volume (steps of 0.02 in ln V), and the shape and atoms relaxed, the pressure changes by +0.38 and −0.27 GPa, which is a bulk modulus of 16.0 GPa. Each 1% of volume changes a by −0.05% and c by 1.10%. Since layers, chains and molecules are too easily squeezed without dispersion forces, that modulus can't be trusted, and nor can a slope per GPa, so neither counts as a result.", "The r²SCAN gap changes by −119 meV when squeezed and by +112 meV when stretched, so dE/d ln V is 5.78 eV and dE/dP is −360.5 meV per GPa.", "The least direct gap changes by −113 meV when squeezed and by +109 meV when stretched, so its dE/d ln V is 5.55 eV and its dE/dP is −346.0 meV per GPa.", "The remaining notes are on the crystal's structure and ground state.", "Another structure of this formula, one from the Materials Project in space group P2_1/c, lies 21 meV per atom below the crystal."]}, "run_times": {"this_property": ["r²SCAN relaxation in a fixed cell, 5 runs (10 atoms, 245 k-points): from 7 s (1 step) to 14 s (6 steps) on 16 vCPUs (AMD EPYC), summing to 54 s.", "r²SCAN single point with band energies, 3 runs (10 atoms, 4×4×4 k-mesh, bands at 38 k-points): 10 s each on 4 vCPUs (AMD EPYC), summing to 30 s.", "Together these used 16 vCPU-minutes."]}}